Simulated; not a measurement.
{"formula": "CdS", "space_group": "P6_3mc", "property": "a dopant's or impurity's charge states, levels and formation energy", "of": {"defect": "interstitial As"}, "series": ["Guests between the atoms in CdS (P6_3mc)", "As between the atoms in different crystals"], "results": {"r²SCAN+rVV10": {"method": {"name": "r²SCAN+rVV10 supercell at one k-point, searched from several starting structures in PBEsol, corrected for its size, and set against HSE06's band edges", "program": "VASP 6.6.1 for the supercells and the alignment of the band edges, and our DFT code for the host's permittivities, gap in HSE06 and competing phases, with our own scripts for the search, the relaxations and the size correction", "known_error": "As it's run here, against 10 measured levels of interstitials (all in Si or Ge), this method was 0.08 eV off on average, or 7% of the gap (18% at worst), where guessing mid-gap is 27% off. Any that it didn't find in the gap (2) count as at its edge. That passed our mark. The tests of the method as it's run here weren't blind: the calculation, and our rules for which values count, were refined after results on those cases had been seen, though nothing was fitted to them. Formation energies were checked only for 8 interstitial 3d metals in Si, and were 0.43 eV (16%) from measured ones on average, and mostly too low.", "formation_energies": "They are VASP's, and aren't shifted to our DFT code's, since no repeat in that code gave one. Only one of the host's elements is set by our DFT code's formation energy of the host. VASP's PAW files here are lighter, and on 247 binary compounds such files' formation energies differed from our DFT code's by 2% on average, but by up to 0.6 eV an ion in oxides."}, "values": {"stable_charges": null, "transition_levels": null, "formation_energy_with_fermi_level_at_valence_band_top_eV": null, "formation_energy_with_fermi_level_in_mid_gap_eV": null}}, "HSE06": {"method": {"name": "HSE06 supercell at one k-point, with the atoms relaxed from where r²SCAN+rVV10 left them after a search in PBEsol, and corrected for its size", "program": "Our DFT code, after the semilocal runs in VASP 6.6.1, with our own scripts for the search, the relaxations and the size correction", "known_error": "As it's run here, against 9 measured levels of interstitials (all in Si or Ge), this method was 0.13 eV off on average, or 12% of the gap (28% at worst), where guessing mid-gap is 26% off. Any that it didn't find in the gap (2) count as at its edge. That missed our pass mark, since it lacked over a fifth of the levels. It gave no value for 1 more. The tests of the method as it's run here weren't blind: the calculation, and our rules for which values count, were refined after results on those cases had been seen, though nothing was fitted to them."}, "values": {"stable_charges": null, "transition_levels": null}}, "DD-RSH-CAM": {"method": {"name": "DD-RSH-CAM supercell at one k-point, with the atoms relaxed from where r²SCAN+rVV10 left them after a search in PBEsol, and corrected for its size", "program": "Our DFT code, after the semilocal runs in VASP 6.6.1, with our own scripts for the search, the relaxations and the size correction", "known_error": "As it's run here, against 9 measured levels of interstitials (all in Si or Ge), this method was 0.23 eV off on average, or 20% of the gap (54% at worst), and mostly too high, where guessing mid-gap is 26% off. Any that it didn't find in the gap (2) count as at its edge. That missed our pass mark, since it lacked over a fifth of the levels. It gave no value for 1 more. The tests of the method as it's run here weren't blind: the calculation, and our rules for which values count, were refined after results on those cases had been seen, though nothing was fitted to them."}, "values": {"stable_charges": null, "transition_levels": null}}}, "agreement": "No functional gave this defect settled charges or levels, so there are none to compare.", "explaining_quantities": {"about": "These are for the first supercell, and the charges that came out stable, except those whose energy is only an estimate. Each functional relaxes from the last one's structure, and stops once it's predicted to gain under 8 meV more (16 in r²SCAN, after its first step), so distances may be a few hundredths of an Å off its own minimum, or still the last one's. One k-point can split bonds that should be equal, by as much as 6% for a soft centre in a narrow gap, and so a splitting of that size doesn't show a real distortion. A guest's move off its site may be false too. Orbitals are Kohn–Sham ones at the supercell's one k-point, which misses the band edges, and count from that functional's own valence-band top with no correction for the cell's charge, so they aren't transition levels. The nearest atoms needn't all be bonded.", "host_band_edges_on_r²SCAN+rVV10's_structure_with_the_mean_potentials_aligned": {"r²SCAN+rVV10": {"valence_band_top_eV": 0.0, "conduction_band_bottom_eV": 1.6}, "HSE06": {"valence_band_top_eV": -0.38, "conduction_band_bottom_eV": 1.85}}, "r²SCAN+rVV10": {"moments_and_shares": "within VASP's atomic spheres", "by_charge": {"+3": {"is_settled": false, "nearest_atoms_Å": {"S": [2.34, 2.36, 2.36], "Cd": [3.09]}, "largest_move_of_a_host_atom_Å": 0.34, "the_cell's_moment_μB": 0, "highest_filled_orbital": {"eV": -0.26, "percent_on_the_guest": 0}, "lowest_empty_orbital": {"eV": 1.92, "percent_on_the_guest": 38}}, "+1": {"is_settled": false, "nearest_atoms_Å": {"S": [2.3, 2.45], "Cd": [2.6, 2.99]}, "largest_move_of_a_host_atom_Å": 1.03, "the_cell's_moment_μB": 0, "highest_filled_orbital": {"eV": 0.58, "percent_on_the_guest": 38}, "lowest_empty_orbital": {"eV": 2.21, "percent_on_the_guest": 38}}, "0": {"is_settled": false, "nearest_atoms_Å": {"S": [2.26], "Cd": [2.55, 2.81, 2.82]}, "largest_move_of_a_host_atom_Å": 1.24, "the_cell's_moment_μB": 1, "moment_on_the_guest_μB": 0.29, "highest_filled_orbital": {"eV": 0.77, "percent_on_the_guest": 39}, "lowest_empty_orbital": {"eV": 1.77, "percent_on_the_guest": 42}}, "-1": {"is_settled": false, "nearest_atoms_Å": {"S": [2.29], "Cd": [2.53, 2.59, 2.61]}, "largest_move_of_a_host_atom_Å": 1.68, "the_cell's_moment_μB": 0, "highest_filled_orbital": {"eV": 1.17, "percent_on_the_guest": 26}, "lowest_empty_orbital": {"eV": 2.59, "percent_on_the_guest": 2}}}}, "HSE06": {"moments_and_shares": "Hirshfeld's and Voronoi's, in our DFT code", "by_charge": {"+3": {"is_settled": false, "nearest_atoms_Å": {"S": [2.31, 2.33, 2.33], "Cd": [3.08]}, "largest_move_of_a_host_atom_Å": 0.33, "the_cell's_moment_μB": 0, "highest_filled_orbital": {"eV": -0.28, "percent_on_the_guest": 0}, "lowest_empty_orbital": {"eV": 2.69, "percent_on_the_guest": 26}}, "+1": {"is_settled": false, "nearest_atoms_Å": {"S": [2.28, 2.44], "Cd": [2.61, 2.99]}, "largest_move_of_a_host_atom_Å": 1.0, "the_cell's_moment_μB": 0, "highest_filled_orbital": {"eV": 0.69, "percent_on_the_guest": 39}, "lowest_empty_orbital": {"eV": 2.96, "percent_on_the_guest": 26}}, "0": {"is_settled": false, "nearest_atoms_Å": {"S": [2.24], "Cd": [2.55, 2.81, 2.84]}, "largest_move_of_a_host_atom_Å": 1.21, "the_cell's_moment_μB": 1, "moment_on_the_guest_μB": 0.49, "highest_filled_orbital": {"eV": 0.91, "percent_on_the_guest": 42}, "lowest_empty_orbital": {"eV": 2.48, "percent_on_the_guest": 43}}, "-1": {"is_settled": false, "nearest_atoms_Å": {"S": [2.28], "Cd": [2.55, 2.58, 2.6]}, "largest_move_of_a_host_atom_Å": 1.69, "the_cell's_moment_μB": 0, "highest_filled_orbital": {"eV": 1.29, "percent_on_the_guest": 29}, "lowest_empty_orbital": {"eV": 3.25, "percent_on_the_guest": 2}}}}, "DD-RSH-CAM": {"moments_and_shares": "Hirshfeld's and Voronoi's, in our DFT code", "by_charge": {"+3": {"is_settled": false, "nearest_atoms_Å": {"S": [2.3, 2.31, 2.31], "Cd": [3.08]}, "largest_move_of_a_host_atom_Å": 0.34, "the_cell's_moment_μB": 0, "highest_filled_orbital": {"eV": -0.3, "percent_on_the_guest": 0}, "lowest_empty_orbital": {"eV": 3.34, "percent_on_the_guest": 24}}, "+1": {"is_settled": false, "nearest_atoms_Å": {"S": [2.27, 2.42], "Cd": [2.62, 2.99]}, "largest_move_of_a_host_atom_Å": 1.01, "the_cell's_moment_μB": 0, "highest_filled_orbital": {"eV": 0.8, "percent_on_the_guest": 40}, "lowest_empty_orbital": {"eV": 3.6, "percent_on_the_guest": 22}}, "0": {"is_settled": false, "nearest_atoms_Å": {"S": [2.23], "Cd": [2.56, 2.82, 2.85]}, "largest_move_of_a_host_atom_Å": 1.21, "the_cell's_moment_μB": 1, "moment_on_the_guest_μB": 0.51, "highest_filled_orbital": {"eV": 1.0, "percent_on_the_guest": 41}, "lowest_empty_orbital": {"eV": 3.13, "percent_on_the_guest": 44}}, "-1": {"is_settled": false, "nearest_atoms_Å": {"S": [2.27], "Cd": [2.56, 2.59, 2.61]}, "largest_move_of_a_host_atom_Å": 1.69, "the_cell's_moment_μB": 0, "highest_filled_orbital": {"eV": 1.39, "percent_on_the_guest": 31}, "lowest_empty_orbital": {"eV": 3.87, "percent_on_the_guest": 2}}}}}, "structure": {"host": {"relaxed_in": "r²SCAN+rVV10", "relaxed_by": "our DFT code", "cell": {"a": 4.144, "c": 6.736}, "sites": [["Cd", "2b", "1/3", "2/3", 0], ["S", "2b", "1/3", "2/3", 0.3768]], "starting_structure": "a measured one from the Crystallography Open Database"}, "defect_in_r²SCAN+rVV10": {"supercell_vectors_Å": [[8.287, 0.0, -6.736], [-4.144, 7.177, -6.736], [4.144, 7.177, 6.736]], "the_16_nearest_atoms_from_the_guest_by_charge_Å": {"+3, not settled": [["S", -1.82, -1.07, 1.01], ["S", 0.0, 2.13, 1.0], ["S", 1.85, -1.05, 1.01], ["Cd", 2.25, -1.28, -1.69], ["Cd", -0.04, 2.59, -1.7], ["Cd", -2.24, -1.35, -1.68], ["S", -2.06, 1.13, -2.23], ["S", 2.03, 1.19, -2.22], ["S", 0.02, -2.38, -2.22], ["Cd", -2.28, 1.32, 2.08], ["Cd", 0.03, -2.64, 2.08], ["Cd", 2.3, 1.34, 2.07], ["Cd", 4.1, 2.41, -1.42], ["Cd", -4.15, 2.32, -1.43], ["S", -4.22, 2.44, 1.09], ["Cd", 0.04, -4.79, -1.42]], "+1, not settled": [["S", -1.27, 1.86, 0.46], ["S", 1.34, 0.36, -2.02], ["Cd", 1.84, 0.11, 1.82], ["Cd", -1.04, 1.72, -2.22], ["S", 1.68, -2.4, 0.99], ["Cd", 1.59, -2.29, -1.54], ["Cd", -2.8, 0.25, 1.81], ["S", -2.55, -2.14, 1.06], ["Cd", -2.54, -2.13, -1.47], ["S", -2.89, 0.15, -2.52], ["Cd", -0.46, -3.39, 1.86], ["S", -0.53, -3.34, -2.39], ["Cd", 3.62, 1.46, -1.48], ["S", 3.79, 1.44, 1.02], ["Cd", -0.5, 3.88, 1.85], ["S", 1.48, 0.27, 4.28]], "0, not settled": [["S", -1.15, -1.95, 0.06], ["Cd", -1.08, 1.8, 1.45], ["Cd", -1.02, -0.86, -2.47], ["Cd", 1.29, -2.14, 1.31], ["S", 1.11, 2.96, 0.48], ["S", 3.3, -0.79, 0.53], ["S", -1.07, 1.64, -2.95], ["Cd", 1.01, 2.77, -2.03], ["Cd", 3.04, -0.77, -1.99], ["Cd", 3.09, 1.63, 1.3], ["S", 1.13, -2.06, -3.02], ["Cd", -3.28, -2.09, 1.39], ["S", -3.12, 2.88, 0.47], ["S", -1.06, 1.65, 3.93], ["S", 1.03, -1.98, 3.8], ["S", 3.08, 1.59, -2.9]], "-1, not settled": [["S", -1.21, -1.95, -0.05], ["Cd", -0.94, 1.96, 1.29], ["Cd", 1.64, -1.57, 1.24], ["Cd", -0.78, -0.29, -2.47], ["S", 1.18, 3.26, 0.37], ["S", 3.69, -0.29, 0.39], ["S", 1.32, -1.59, -3.16], ["Cd", 3.25, -0.36, -2.09], ["S", -0.87, 2.16, -3.16], ["Cd", -3.26, -1.81, 1.28], ["Cd", 1.2, 3.17, -2.14], ["Cd", 3.22, 2.06, 1.22], ["S", 1.43, -3.95, 0.35], ["S", 1.27, -1.55, 3.75], ["S", -2.88, 3.3, 0.37], ["S", -0.81, 2.11, 3.8]]}}}, "notes": {"on all the methods": ["Charges from +3 to −3 were calculated, in a supercell of 48 atoms whose images lie 10.7 Å apart. There, at one mean-value k-point, away from Γ, VASP relaxed 34 defect structures with PBEsol, and then, with r²SCAN+rVV10, the best at each charge that the defect held. A relaxation stops, often at its first step in the second functional, once it is predicted to gain under 4 meV more in the first or 8 meV in the second (16 after its first step), and that gain is counted. One that runs out of steps may have up to 50 meV left. The size correction (after Kumagai and Oba) uses a static permittivity of 8.5 to 9.1 by axis.", "Only its likeliest places were calculated, so a lower one may have been missed.", "A guest that takes a host atom's site, and leaves that atom between the others, can count as this defect too, but the search often misses such forms. The values aren't compared with those of the two as separate defects, which may cost less.", "Only the nearest neighbours are listed, so longer bonds may be left out.", "Every value leaves out spin–orbit coupling, which in r²SCAN+rVV10 hardly changes the host's gap.", "The host was relaxed with its symmetry kept. On a coarser k-mesh that both codes took, VASP's gap with the supercell's PAW files differs from our DFT code's in HSE06 by −0.007 eV (−0.3%), and in DD-RSH-CAM by +0.011 eV (+0.4%).", "DD-RSH-CAM's share of exact exchange comes from the electronic permittivity in r²SCAN, and wasn't made self-consistent. Fitted to the screening in the random-phase approximation on r²SCAN's bands, its inverse range is 1.25 Å⁻¹.", "The search can miss a lower structure. In the quickest 59 settled defects of a random sample, twelve further random starting structures at each charge that they held lowered the least energy at some Fermi level by over 0.1 eV in 8, in r²SCAN's first supercell, and by up to 1.3 eV (26% of that gap). This record's search had no such random structures.", "To scale any error here, 0.1 eV is 4.5% of this crystal's gap in HSE06. The tests and other runs of ours that the methods' notes cite mostly used earlier builds of the programs."], "on r²SCAN+rVV10": ["The band edges are HSE06's, by our DFT code, 2.2 eV apart, with the top placed by VASP. Aligned by the mean electrostatic potential, HSE06's valence-band top lies 0.38 eV below r²SCAN+rVV10's, and its conduction-band bottom 0.26 eV above r²SCAN+rVV10's, whose gap is 1.60 eV with the supercell's settings. Unless it is said below, a deep level stays put while those edges move, so its depth changes by that edge's shift.", "The defect's levels aren't settled, since at a charge of −3 a rearrangement reached the far half of the cell. Started from the same rearrangement, the perfect supercell gains nothing that matters in PBEsol, so the rearrangement is the defect's own, and reaches too far for this cell.", "The study goes on without counting those runs of the defect, so none of the numbers below is settled. That leaves no calculated state at a charge of −3, though one there may be stable. It may lie far lower, so any formation energy below may be far too high, and any charge beyond those that were calculated is a guess. As the Fermi level rises through the gap, the defect's charge goes from +3 to +1, then 0, then −1. (+3/+1) lies 0.78 eV above the valence-band top and 1.44 eV below the conduction-band bottom. It takes more than one electron at once (negative U), and there the charge +2 lies 0.23 eV higher. (+1/0) lies 1.38 eV above the valence-band top and 0.84 eV below the conduction-band bottom. (0/−1) lies 1.92 eV above the valence-band top and 0.30 eV below the conduction-band bottom.", "At a charge of −1, it has 1 S at 2.29 Å and 3 Cd at 2.53 to 2.61 Å, and one S atom has moved 1.7 Å away from it. At a charge of 0, with one unpaired electron and 74% of the atoms' spin on one As and one S, it has 1 S at 2.26 Å and 1 Cd at 2.55 Å, and one S atom has moved 1.2 Å away from it. At a charge of +1, it has 2 S at 2.30 to 2.45 Å and 1 Cd at 2.60 Å, and one S atom has moved 1.0 Å off its site. At a charge of +3, it has 3 S at 2.35 Å.", "Formation energy, not settled: 2.60 eV with the Fermi level in mid-gap (−0.09 eV at the valence-band top and 2.56 eV at the conduction-band bottom), under the conditions of growth that favour the defect most, with a chemical potential, counted from the element at 0 K, of 0.00 eV for As, in equilibrium with elemental As. Where the energy is below zero, the defect would form until it had moved the Fermi level.", "At a charge of +3 the defect can capture an electron from the conduction-band bottom, which frees 1.22 eV. Its luminescence isn't settled, since its levels aren't, so these numbers are only for information. The atoms then move, by 6.1 amu^½ Å in mass-weighted distance, and give 0.65 eV to phonons, so the emission peaks at 0.57 eV. By the forces that set off that motion, the phonons' mean energy is 20 meV, and so the Huang–Rhys factor is 33. That makes the band 0.27 eV wide at half its height in the cold, and 0.44 eV at 300 K. The two states' parabolas cross 0.13 eV up, which is the classical barrier to capture without light. Any error in HSE06's gap passes into these energies. This capture is at the level (+3/+2), 1.01 eV above the valence-band top and 1.22 eV below the conduction-band bottom. That isn't among the levels above, since the state at a charge of +2 misses being stable by 0.23 eV where it comes nearest. In that state, with one unpaired electron and 53% of the atoms' spin on one As, it has 3 S at 2.43 to 2.51 Å.", "At a charge of −3 at least one starting structure didn't settle, or moved atoms too far out for this cell, and is left out. The search stops at a charge of +3, though the defect may have more electrons to lose. So a level may be missing, and the formation energy too high where the Fermi level is low.", "These further numbers aren't settled. A state at a charge of −3 isn't counted, since a rearrangement reached the far half of the cell. If it is counted, then by r²SCAN+rVV10's own states, at +3, +2, +1, 0, −1 and −3, the uncounted state at a charge of −3 misses being stable by 2.20 eV.", "The chemical potentials rest on energies at 0 K in r²SCAN+rVV10, by our DFT code, of the elements, the host and any competing phases, each relaxed within its symmetry and searched for lower magnetic states in small cells. Those phases were picked from lists of known and predicted crystals by earlier calculations and learned potentials' estimates, so one may have been missed. Unmeasured cells that seem to be only the host with a little of the guest weren't counted."], "on HSE06": ["The defect's levels aren't settled, since at a charge of −3 a rearrangement reached the far half of the cell. Started from the same rearrangement, the perfect supercell gains nothing that matters in PBEsol, so the rearrangement is the defect's own, and reaches too far for this cell. The study goes on without counting those runs of the defect, so none of the numbers below is settled. That leaves no calculated state at a charge of −3, though one there may be stable. It may lie far lower, so any formation energy below may be far too high, and any charge beyond those that were calculated is a guess.", "Our DFT code then relaxed the perfect cell and seven of the defect's structures in HSE06, on the same lattice but without dispersion forces. The perfect cell's atoms hardly moved. The valence-band top and the gap of 2.23 eV are HSE06's by our DFT code for the crystal's own cell, whose atoms were relaxed likewise, but on a k-mesh and with its symmetry kept. That hardly changed the gap.", "At each structure's end our DFT code searched for a lower electronic state, with the net spin free. The atoms were held in that search, so it can miss a state that is lower only once they have moved. For the states that count it found none more than 0.03 eV lower.", "As the Fermi level rises through the gap, the defect's charge goes from +3 to +1, then 0, then −1. (+3/+1) lies 0.90 eV above the valence-band top and 1.33 eV below the conduction-band bottom. It takes more than one electron at once (negative U), and there the charge +2 lies 0.32 eV higher. (+1/0) lies 1.48 eV above the valence-band top and 0.75 eV below the conduction-band bottom. (0/−1) lies 2.03 eV above the valence-band top and 0.20 eV below the conduction-band bottom.", "Counting from the valence-band top, the study from r²SCAN+rVV10's energies, in the same gap, has (+3/+1) at 0.78 eV; (+1/0) at 1.38 eV; (0/−1) at 1.92 eV.", "At a charge of −1, it has 1 S at 2.28 Å and 3 Cd at 2.55 to 2.60 Å, and one S atom has moved 1.7 Å away from it. At a charge of 0, with one unpaired electron and 70% of the atoms' spin on one As and one S, it has 1 S at 2.24 Å and 1 Cd at 2.55 Å, and one S atom has moved 1.2 Å away from it. At a charge of +1, it has 2 S at 2.28 to 2.44 Å and 1 Cd at 2.61 Å, and one S atom has moved 1.0 Å off its site. At a charge of +3, it has 3 S at 2.32 Å.", "The defect's own relaxation in HSE06 gained 0.02 eV at +3, 0.02 eV at +2, 0.01 eV at +1, 0.01 eV at 0 and 0.02 eV at −1.", "At a charge of +2 the defect can capture a hole from the valence-band top, which frees 1.22 eV. Its luminescence isn't settled, since its levels aren't, so these numbers are only for information. The atoms then move, by 6.0 amu^½ Å in mass-weighted distance, and give 1.20 eV to phonons, so the emission peaks at 0.01 eV. Of that relaxation, 0.35 eV is the correction for the cell's size, mostly for the ions' polarisation beyond it. The motion and its forces are only those within the cell. By the forces that set off that motion, the phonons' mean energy is 21 meV, and so the Huang–Rhys factor is 58. That makes the band 0.37 eV wide at half its height in the cold, and 0.60 eV at 300 K. The two states' parabolas cross 0.00 eV up, which is the classical barrier to capture without light. Any error in HSE06's gap passes into these energies. This capture is at the level (+3/+2), 1.22 eV above the valence-band top and 1.01 eV below the conduction-band bottom. That isn't among the levels above, since the state at a charge of +2 misses being stable by 0.32 eV where it comes nearest. In that state, with one unpaired electron and 48% of the atoms' spin on one As, it has 3 S at 2.40 to 2.49 Å.", "At a charge of −3 at least one starting structure didn't settle, or moved atoms too far out for this cell, and is left out. The search stops at a charge of +3, though the defect may have more electrons to lose. So a level may be missing where the Fermi level is low.", "These further numbers aren't settled. A state at a charge of −3 isn't counted, since a rearrangement reached the far half of the cell before the hybrid's own relaxation. If it is counted, then by HSE06's own states, at +3, +2, +1, 0, −1 and −3, the uncounted state at a charge of −3 misses being stable by 2.51 eV."], "on DD-RSH-CAM": ["The defect's levels aren't settled, since at a charge of −3 a rearrangement reached the far half of the cell. Started from the same rearrangement, the perfect supercell gains nothing that matters in PBEsol, so the rearrangement is the defect's own, and reaches too far for this cell. The study goes on without counting those runs of the defect, so none of the numbers below is settled. That leaves no calculated state at a charge of −3, though one there may be stable. It may lie far lower, so any formation energy below may be far too high, and any charge beyond those that were calculated is a guess.", "Our DFT code then relaxed the perfect cell and seven of the defect's structures in DD-RSH-CAM, on the same lattice but without dispersion forces. The perfect cell's atoms hardly moved. The valence-band top and the gap of 2.81 eV are DD-RSH-CAM's by our DFT code for the crystal's own cell, whose atoms were relaxed likewise, but on a k-mesh and with its symmetry kept. That hardly changed the gap. DD-RSH-CAM's share of exact exchange falls from 100% at short range to 18% at long range, which is the inverse of the crystal's electronic permittivity, and is half way between at 0.4 Å.", "At each structure's end our DFT code searched for a lower electronic state, with the net spin free. The atoms were held in that search, so it can miss a state that is lower only once they have moved. For the states that count it found none more than 0.03 eV lower.", "As the Fermi level rises through the gap, the defect's charge goes from +3 to +1, then 0, then −1. (+3/+1) lies 1.26 eV above the valence-band top and 1.55 eV below the conduction-band bottom. It takes more than one electron at once (negative U), and there the charge +2 lies 0.31 eV higher. (+1/0) lies 1.86 eV above the valence-band top and 0.95 eV below the conduction-band bottom. (0/−1) lies 2.41 eV above the valence-band top and 0.40 eV below the conduction-band bottom.", "Counting from the valence-band top, the study from r²SCAN+rVV10's energies, in HSE06's gap of 2.2 eV, has (+3/+1) at 0.78 eV; (+1/0) at 1.38 eV; (0/−1) at 1.92 eV. That puts (+3/+1) 1.44 eV, (+1/0) 0.84 eV and (0/−1) 0.30 eV below HSE06's conduction-band bottom.", "At a charge of −1, it has 1 S at 2.27 Å and 3 Cd at 2.56 to 2.61 Å, and one S atom has moved 1.7 Å away from it. At a charge of 0, with one unpaired electron and 51% of the atoms' spin on one As, it has 1 S at 2.23 Å and 1 Cd at 2.56 Å, and one S atom has moved 1.2 Å away from it. At a charge of +1, it has 2 S at 2.27 to 2.42 Å and 1 Cd at 2.62 Å, and one S atom has moved 1.0 Å off its site. At a charge of +3, it has 3 S at 2.31 Å.", "The defect's own relaxation in DD-RSH-CAM gained 0.03 eV at +3, 0.03 eV at +2, 0.02 eV at +1, 0.01 eV at 0 and 0.01 eV at −1.", "At a charge of +2 the defect can capture a hole from the valence-band top, which frees 1.56 eV. Its luminescence isn't settled, since its levels aren't, so these numbers are only for information. The atoms then move, by 5.9 amu^½ Å in mass-weighted distance, and give 1.21 eV to phonons, so the emission peaks at 0.35 eV. Of that relaxation, 0.31 eV is the correction for the cell's size, mostly for the ions' polarisation beyond it. The motion and its forces are only those within the cell. By the forces that set off that motion, the phonons' mean energy is 22 meV, and so the Huang–Rhys factor is 55. That makes the band 0.38 eV wide at half its height in the cold, and 0.61 eV at 300 K. The two states' parabolas cross 0.03 eV up, which is the classical barrier to capture without light. Any error in DD-RSH-CAM's gap passes into these energies. This capture is at the level (+3/+2), 1.56 eV above the valence-band top and 1.25 eV below the conduction-band bottom. That isn't among the levels above, since the state at a charge of +2 misses being stable by 0.31 eV where it comes nearest. In that state, with one unpaired electron and 48% of the atoms' spin on one As, it has 3 S at 2.38 to 2.47 Å.", "At a charge of −3 at least one starting structure didn't settle, or moved atoms too far out for this cell, and is left out. The search stops at a charge of +3, though the defect may have more electrons to lose. So a level may be missing where the Fermi level is low.", "These further numbers aren't settled. A state at a charge of −3 isn't counted, since a rearrangement reached the far half of the cell before the hybrid's own relaxation. If it is counted, then by DD-RSH-CAM's own states, at +3, +2, +1, 0, −1 and −3, the uncounted state at a charge of −3 misses being stable by 2.14 eV."]}, "run_times": ["HSE06 single point, with a search for lower states, in our DFT code, 2 runs (48 to 49 atoms): 78 to 164 s each on 8 vCPUs (AMD EPYC).", "HSE06 relaxation, with a search for lower states, in our DFT code, 8 runs (48 to 49 atoms): 53 to 480 s each on 8 vCPUs (AMD EPYC, Intel Xeon).", "HSE06 band edges of the host in our DFT code (4 atoms): 5 s on 16 vCPUs (AMD EPYC).", "HSE06 relaxation of the host's own cell in our DFT code (4 atoms): 7 s on 8 vCPUs (AMD EPYC).", "DD-RSH-CAM single point, with a search for lower states, in our DFT code, 2 runs (48 to 49 atoms): 161 to 169 s each on 8 vCPUs (AMD EPYC, Intel Xeon).", "DD-RSH-CAM relaxation, with a search for lower states, in our DFT code, 8 runs (48 to 49 atoms): 79 to 895 s each on 8 vCPUs (AMD EPYC, Intel Xeon).", "DD-RSH-CAM band edges of the host in our DFT code (4 atoms): 6 s on 16 vCPUs (AMD EPYC).", "DD-RSH-CAM relaxation of the host's own cell in our DFT code (4 atoms): 24 s on 8 vCPUs (Intel Xeon)."]}